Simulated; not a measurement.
{"molecule": "H2CS", "what": "The cross section and rate for the ionisation of thioformaldehyde by electrons, with its polarisability, in the gas", "formula": "CH2S", "about": "Each species is calculated as one molecule in vacuum, in its lowest form found. Molecules are chosen to fill series, and some have never been made.", "series": ["The ions of C(S)Hₙ, in the gas"], "method": {"structure": "The lowest form found of the neutral, a singlet, from starts that the learned potential OrbMol-v2 proposed. It was relaxed in ωB97X-D3(BJ), in PySCF.", "cross_section": "The binary-encounter-Bethe (BEB) model of Kim and Rudd (Phys. Rev. A 50, 3954), a formula with no fitted constant, on the binding and kinetic energies of Hartree–Fock orbitals from PySCF 2.15.1. Those are in def2-TZVP. The level with the largest share (96%) of the orbital that ωB97X-D3(BJ)'s ion lacks is moved to ωB97M-V's vertical ionisation energy, as is any that lies above that, and the others keep Hartree–Fock's energies, which are often too deep. The rates depend strongly on those levels, so they're rougher than the peak. It's the total over all the ions that a collision gives, but leaves out excitation followed by autoionisation. Orbitals of like energies are listed together. Atoms beyond Ne have that basis uncontracted, and SBKJC core potentials, after Huo and Kim (Chem. Phys. Lett. 319, 576). Ionisation from those cores is left out.", "on_G₀W₀'s_levels": "The same sum, on ωB97X-D3(BJ)'s orbitals in that basis, with their binding energies from PySCF's G₀W₀ (density-fitted, by analytic continuation), and with no level moved. Each estimates a band of the photoelectron spectrum, without spin–orbit coupling, though beyond about 20 eV a real band often breaks up into satellites. Levels that DFT puts deeper than 40 eV only keep DFT's energies, and are marked so. A level's make-up is Löwdin's, in the free atoms' orbitals.", "dipole_and_polarisability": "ωB97M-V without its VV10 term, in PySCF, with all electrons in x2c-TZVPPall and diffuse functions. The polarisability is the electronic part alone, from the dipole in small static fields."}, "checks_against_measurements": ["On 13 measured peak cross sections of main-group molecules (etchants, CO2 and halides of Si, Ga, Ge and Sn), BEB on Hartree–Fock's levels is off by a mean of 1.54 Å² (20.6%), and it misses the limits that were set beforehand (20% in values, 50% in their differences, and 85% of those with the right sign). Its mean signed error is -9.8%, and its largest is 3.71 Å². Its differences between related molecules are 38% off, and 10 of the 11 that are clearly not zero have the right sign. On those 13, BEB on G₀W₀'s levels is off by 22.7%, and misses the limits too. On 7 more (alcohols, oxides of nitrogen and C2H2), which are too few to judge, the two are off by 12.5% and 20.6%, or 16.1% and 19.5% with a rough value for SiMe4.", "The rates, and the cross sections away from the peak, aren't checked.", "On 240 measured photoelectron bands up to 20 eV, of 50 small closed-shell molecules with no metal (matched in order), G₀W₀ is off by a mean of 0.24 eV (1.6%) and at most 1.0 eV, which passes the limit of 3% that was set beforehand. On 58 measured first bands of closed shells, many with heavy atoms, G₀W₀ is off by a mean of 0.15 eV (1.3%) and at most 0.5 eV, which passes the limit of 3% that was set beforehand. Radicals' aren't checked.", "On 16 measured polarisabilities (of hydrides, halides, three metallocenes and OsO4), ωB97M-V is off by a mean of 0.31 Å³ (3.6%), which passes the limit of 6% that was set beforehand, as do its trends. It had no case like this one, so this counts as unchecked."], "vertical_ionisation_energy_eV": {"ωB97M-V": 9.3, "PBE0-D3(BJ)": 9.24, "r²SCAN-D4": 9.17, "B2GP-PLYP-D3(BJ)": 9.28, "CCSD(T)": 9.36}, "Hartree–Fock_orbitals_[binding_eV,kinetic_eV,electrons]": [[9.5, 20.4, 2, "moved to the ionisation energy"], [11.5, 20.2, 2], [14.8, 26.5, 2], [17.5, 26.1, 2], [22.1, 25.3, 2], [29.1, 26.6, 2], [307.9, 436.1, 2]], "BEB_cross_section_Å²": {"10 eV": 0.141, "12 eV": 0.618, "15 eV": 1.52, "20 eV": 2.96, "30 eV": 4.86, "50 eV": 6.24, "70 eV": 6.37, "100 eV": 6.0, "200 eV": 4.55, "500 eV": 2.57, "1000 eV": 1.54}, "its_peak": {"eV": 64, "Å²": 6.39}, "BEB_rate_coefficient_for_Maxwellian_electrons_m³_per_s": {"kT = 2 eV": {"value": 2.9e-16, "with_the_methods'_highest_and_lowest_ionisation_energies": [2.9e-16, 3.1e-16]}, "kT = 3 eV": {"value": 2e-15, "with_the_methods'_highest_and_lowest_ionisation_energies": [2e-15, 2.1e-15]}, "kT = 5 eV": {"value": 1.1e-14, "with_the_methods'_highest_and_lowest_ionisation_energies": [1.1e-14, 1.2e-14]}, "kT = 10 eV": {"value": 5.1e-14, "with_the_methods'_highest_and_lowest_ionisation_energies": [5.1e-14, 5.2e-14]}}, "on_G₀W₀'s_levels": {"G₀W₀_levels_[binding_eV,kinetic_eV,electrons,make-up]": [[9.4, 20.8, 2, "90% S 3p"], [11.8, 21.7, 2, "53% S 3p, 44% C 2p"], [14.1, 26.9, 2, "48% S 3p, 23% C 2p"], [16.2, 26.3, 2, "59% C 2p, 30% H 1s"], [19.9, 26.3, 2, "30% S 3s, 26% C 2p"], [25.2, 26.3, 2, "37% C 2s, 37% S 3s"], [281.5, 435.6, 2, "99% C 1s", "DFT's"]], "BEB_cross_section_Å²": {"10 eV": 0.118, "12 eV": 0.538, "15 eV": 1.43, "20 eV": 2.94, "30 eV": 5.02, "50 eV": 6.47, "70 eV": 6.61, "100 eV": 6.24, "200 eV": 4.73, "500 eV": 2.67, "1000 eV": 1.6}, "its_peak": {"eV": 64, "Å²": 6.63}, "BEB_rate_coefficient_for_Maxwellian_electrons_m³_per_s": {"kT = 2 eV": 2.7e-16, "kT = 3 eV": 1.9e-15, "kT = 5 eV": 1.1e-14, "kT = 10 eV": 5.2e-14}, "agreement": "Its first level, at 9.39 eV, is 1% above ωB97M-V's vertical ionisation energy. Its peak is 4% above that on Hartree–Fock's levels, and its rate at kT = 3 eV is 5% below theirs."}, "in_ωB97M-V": {"dipole_moment_D": 1.69, "mean_polarisability_Å³": 5.17}, "atoms_in_ωB97X-D3(BJ)_Å": "C 0.000 0.000 0.000; S 0.415 -0.973 -1.196; H -0.021 1.083 -0.116; H -0.280 -0.378 0.983", "run_times": ["ωB97X-D3(BJ) relaxations of a neutral species, with its vibrations, and its single points in four functionals and with spin–orbit coupling, and its ions at that structure, its Hartree–Fock orbitals and its dipole in small fields, in PySCF (4 atoms): 78 s on 4 vCPUs (AMD EPYC).", "ωB97X-D3(BJ) single points of a neutral and its cation, with the neutral's Hartree–Fock orbitals and G0W0 levels, in PySCF (4 atoms): 14 s on 4 vCPUs (AMD EPYC)."]}